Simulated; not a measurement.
{"step": "MoBr4* + SiCl3* → MoBr3* + SiBrCl3*", "face": "Mo₅Si₃(110)", "about": "Part of a network of reactions for the thermal atomic layer deposition of Mo5Si3 on itself. The slab was cut from the crystal at rev-vdW-DF2's lattice (a = 9.661, c = 4.905 Å), and is 6.8 Å thick, with its lowest 39% of atoms held and Si outermost. In rev-vdW-DF2 it had the lowest surface energy of 18 endings of 3 low-index faces that aren't polar, each in its smallest cell, at chemical potentials midway between those of the film's equilibria with its two neighbouring solids. In rev-vdW-DF2's tests of this slab with Cl, CO and an adatom, a finer k-mesh than the energies' moved an energy of adsorption by up to 0.01 eV (0.7%), a wider cell (where the site was the same) by 0.010 eV (0.5%), and more held layers by 0.11 eV (5.8%), where the percentages are of those energies' mean size.", "method": "Plane-wave PAW DFT in our DFT code. rev-vdW-DF2 made the structures and vibrations, from starts that learned potentials proposed, and r²SCAN+rVV10, optB88-vdW and RPBE are single points on those structures. optB88-vdW is close kin to rev-vdW-DF2, so their agreement shows little, and RPBE has no dispersion, so it binds large fragments too weakly. A star marks what is adsorbed. Each fragment is alone in its cell on a clean face, where a film that grows is crowded and rough. Energies are electronic, with no zero-point energy unless they say so. The slab is Mo30Si24, with its lowest 21 atoms held, in a cell of 1.01 nm² by 25 Å, with a dipole correction. Its k-mesh is 2×2 shifted for structures and 3×3 for energies, which are extrapolated from a Gaussian smearing of 0.2 eV. Each energy had a search for lower electronic states. rev-vdW-DF2's also tested for a magnet, and the other methods have spin only where it found one. Wavenumbers are with the slab held still, so by the reduced mass the stretch of a bond to one of its atoms is too low, by up to about half where that atom is much the lighter. Reactants and products are each at their lowest found, and apart, from runs that aren't among those timed here. For a metal complex that any cycle doses, a whole silane, H2, O2, O3 and N2O, that is only among the forms in which it lands from the gas. Atoms count as bonded within 1.22 times the sum of their covalent radii plus 0.1 Å, and hollows of different stacking aren't told apart.", "search": "The learned potential PET-MAD began 36 scans and 80 guesses with the bonds half made, and refined the lowest. Another learned potential climbed from 32 copies of the lowest tops. DFT tried 1 of the lowest paths, and a lower one may exist. Moves between sites and conformers are taken to be faster than the step. One calculator jumped between all these structures, which is the likely cause of any warning on its trajectory's energy.", "known_errors": ["Against 15 barriers of small molecules on Ru, Rh, Ir and NiAl, derived from measurements (three are those of functionals that match molecular beams, one of them RPBE), the mean absolute error was 0.41 eV (46% of the mean size) in rev-vdW-DF2, 0.50 (55%) in r²SCAN+rVV10, 0.35 (39%) in optB88-vdW and 0.16 (18%) in RPBE. On average rev-vdW-DF2 put the 7 from the gas 0.56 eV (77%) too low, the 5 splittings on the surface 0.29 eV (31%) too low and the 3 recombinations 0.28 eV (22%) too high. In rev-vdW-DF2, 29 differences between them of over 0.2 eV (0.87 on average) were 58% off, and 86% had the right sign. So rev-vdW-DF2 missed our pass mark (0.2 eV and 25%, with differences under 50% off and 85% right in sign). RPBE met it. Trends between faces are barely tested. No measured case had a halogen, a precursor or a large ligand, or was on Mo or a silicide.", "In all 26 whole reactions that were checked against tabulated enthalpies (of metal halides, carbonyls and RuO₄), all four methods put the way from the gaseous precursor to the film too far uphill, by a mean 1.6 to 1.9 eV a molecule (47% to 57% of the mean size). Their spread doesn't show this error, and how it's shared among the steps is unknown.", "A random 162 steps were searched again on PET-MAD alone, about three times as hard and from another seed. In rev-vdW-DF2 its top was over 0.1 eV lower (about 14% of a typical barrier) in 24, and that much higher in 11. Only 10 of the lower ones were converged saddles that lead to the products, and those were at most 0.5 eV lower.", "As a test of the program alone, VASP made r²SCAN+rVV10 single points on the same structures for 1099 steps of smaller fragments without spin. Its barriers differed from our DFT code's by a mean 0.004 eV (0.6% of their mean size), and by at most 0.03."], "outcome": "On the lowest proposed path DFT couldn't converge this step's saddle, so the barrier is only an estimate, which may be too high or too low. The top is no stationary point: DFT relaxed it with its reacting coordinates held where PET-MAD's path was highest, and with springs on any other bond within the adsorbate that was about to part. ", "reaction_energy_eV": {"rev-vdW-DF2": -0.4, "r²SCAN+rVV10": -0.55, "optB88-vdW": -0.37, "RPBE": -0.87, "range": "0.50 eV, 91% of their mean size (0.18 eV without RPBE)", "signs": "agree"}, "in_rev-vdW-DF2": {"apart": {"MoBr4*": "Mo to 1 Mo and 2 Si; Br to 2 Mo", "SiCl3*": "Cl to 1 Mo; Si to 1 Mo", "MoBr3*": "Mo to 3 Mo and 3 Si; Br to 2 Mo (×2)", "SiBrCl3*": "no bond to the slab"}, "at_the_top": {"bonds_to_the_slab_Å": {"Mo1–Mo(s)": [2.43], "Mo1–Si(s)": [2.49, 2.5], "Br5–Mo(s)": [2.66]}, "own_bonds_Å": {"Mo1–Br3": 2.5, "Mo1–Br4": 2.51, "Mo1–Br5": 2.71, "Br2–Si7": 2.19, "Cl6–Si7": 2.04, "Si7–Cl8": 2.05, "Si7–Cl9": 2.04}, "bader_charge_e": -0.63, "bader_charges_e": {"Mo1": 0.78, "Br2": -0.63, "Br3": -0.44, "Br4": -0.45, "Br5": -0.47, "Cl6": -0.72, "Si7": 2.77, "Cl8": -0.74, "Cl9": -0.74}, "work_function_eV": {"clean": 4.92, "with_it": 5.19}, "d_band_centre_of_the_bonded_atoms_when_clean_eV": -0.32, "largest_move_of_a_slab_atom_Å": 0.19, "wavenumbers_cm-1": "15i 10 12 19 32 34 39 43 44 60 79 98 109 121 125 139 160 175 178 190 193 239 268 346 528 561 577", "structure_Å": "Mo1 0.00 0.00 1.47; Br2 1.86 2.68 5.35; Br3 1.66 -1.55 2.52; Br4 -1.76 1.50 2.45; Br5 -1.80 -2.00 1.76; Cl6 3.71 5.52 4.48; Si7 2.64 3.95 3.75; Cl8 3.86 2.83 2.54; Cl9 1.08 4.68 2.64; Mo(s) -0.34 -0.40 -0.90; Si(s) 0.26 2.04 0.07; Si(s) 2.04 0.38 0.08; Mo(s) -2.22 -2.42 -0.83"}}, "notes": ["SiBrCl3* is taken as it lands from the gas, with no full bond from its Si to the slab. A form with one may be much lower, and may be the one in which it lands on another face."], "run_times": ["a search for a fragment's poses with the learned potential PET-MAD (59 atoms): 985 s on 16 vCPUs (Intel Xeon).", "a search for a step's saddles with the learned potential PET-MAD (63 atoms): 2,745 s on 16 vCPUs (AMD EPYC).", "rev-vdW-DF2 search for a saddle and its ends in our DFT code, with the learned potential PET-MAD choosing the steps (63 atoms): 335 s on 16 vCPUs (Intel Xeon).", "rev-vdW-DF2 relaxation of a slab in our DFT code (54 atoms): 20 s on 16 vCPUs (AMD EPYC).", "rev-vdW-DF2 single point on a slab in our DFT code, with a search for lower electronic states, 3 runs (54 to 63 atoms): 17 to 330 s each on 16 vCPUs (AMD EPYC, Intel Xeon).", "r²SCAN+rVV10 single point on a slab in our DFT code, with a search for lower electronic states, 2 runs (54 to 63 atoms): 51 to 88 s each on 16 vCPUs (AMD EPYC).", "optB88-vdW single point on a slab in our DFT code, with a search for lower electronic states, 2 runs (54 to 63 atoms): 41 to 59 s each on 16 vCPUs (Intel Xeon).", "RPBE single point on a slab in our DFT code, with a search for lower electronic states, 2 runs (54 to 63 atoms): 25 to 41 s each on 16 vCPUs (AMD EPYC, Intel Xeon).", "searches for saddles and their ends with a learned potential, and not DFT (63 atoms): 42 s on one shared H100.", "rev-vdW-DF2 force constants of an adsorbate by finite differences in our DFT code, 2 runs (63 atoms): 514 to 737 s each on 16 vCPUs (Intel Xeon)."]}